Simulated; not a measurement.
{"material": "P6/mmm YCo₅(10-10) on P4/mmm MnIr(110)", "family": "joints between two conductors", "design": {"substrate": "MnIr", "film": "YCo5", "fit": 1}, "method": "One abrupt interface between two stoichiometric slabs in vacuum, at 0 K, with the film strained to the substrate. Indices are on the axes of each space group's standard setting. Each crystal was relaxed beforehand in r²SCAN+rVV10 in VASP. The learned potential PET-MAD ranked its faces and endings, and with D3 chose the arrangement, and but for magnetic metals and some other magnets set the film's thinning and inner displacements and each slab's far face, which DFT holds as they are. r²SCAN+rVV10 in our DFT code (PAW, 480 eV, dipole correction) relaxed up to 6 Å on each side of the interface, and the same atoms of each slab alone, for up to three pairs of endings. The values are those of the pair with the highest work of separation less the cost of its two cuts, which is the potential's less what the bare slabs gain in DFT.", "check_against_measurements": {"summary": "The works were compared with published values for 30 pairs. The 6 pairs of solid elements, whose values rest on estimated surface energies, were 0.27 J/m² off (root mean square), but the 24 of a metal on a carbide, nitride or boride, mostly measured as liquid drops and then raised by 28% (the median by which the solid metals' calculated surface energies exceed their liquids' measured surface tensions), were 1.3 J/m² too high on average, and their differences hardly beat predicting none (1.15 against 1.26 J/m²). The work functions of 41 faces, nearly all of elements, were 0.31 eV off, and 0.11 eV too low on average. Works between other compounds, and the distance, are unchecked. About a fifth of the library was added after this comparison: most of its magnets, ordered alloys and semimetals, every crystal of over 24 atoms, and those with Pr, Nd or a noble gas.", "properties": {"work of separation": {"bar": "missed, with an error in a change of 1.18 J/m², against a bar of 0.45 and 1.44 for predicting no change", "least_change_taken_as_resolved": "1.45 J/m²"}, "contact potential": {"bar": "missed, with an error in a change of 0.41 eV, against a bar of 0.30 and 0.82 for predicting no change", "least_change_taken_as_resolved": "0.45 eV"}}}, "warnings": ["r²SCAN often makes a magnetic metal's moments too large, as it may MnIr's.", "r²SCAN often makes a magnetic metal's moments too large, as it may YCo₅'s.", "Only one relative direction of the two magnets' spins was tried.", "Nothing tests how far the two crystals would react in time, or whether this interface could be grown. Other faces, endings or oxygen contents can give very different values."], "substrate": {"formula": "MnIr", "space_group": "P4/mmm", "lattice_lengths_A": [2.728, 2.728, 3.598], "face": "(110)", "cells_in_the_ending": 1, "outer_planes_before_relaxing": "MnIr, MnIr at 1.9 Å", "on_the_relaxed_bare_face": "each element's outermost atom lies at a depth of 0.0 Å for Mn and 0.1 Å for Ir", "bare_work_function_eV": 4.87}, "film": {"formula": "YCo5", "space_group": "P6/mmm", "lattice_lengths_A": [4.921, 4.921, 3.888], "face": "(10-10)", "cells_in_the_ending": 1, "outer_planes_before_relaxing": "Co, Co₂ at 0.7 Å, Co at 1.4 Å, YCo at 2.8 Å", "on_the_relaxed_bare_face": "each element's outermost atom lies at a depth of 0.0 Å for Co and 2.7 Å for Y", "note": "The lattice lengths are the unstrained crystal's, and the bare levels the strained film's.", "bare_work_function_eV": 4.88}, "fit": "3 cells of YCo₅(10-10) on 4 of MnIr(110), with [0001] along [1-10], in 55.5 Å² and 102 atoms; the film is strained by −0.8% and −2.5% in the plane and +1.8% along its normal", "values": {"work_of_separation_J_per_m2": 4.52, "shortest_distance_across_A": 2.29, "contact_potential_eV": 0.0}, "standard_errors": {}, "definitions": {"work_of_separation_J_per_m2": "The energy to part the interface into two relaxed slabs, with the film still strained.", "shortest_distance_across_A": "The shortest distance between an atom of the substrate and one of the film.", "contact_potential_eV": "The film's work function less the substrate's, on the bare faces that join."}, "search": ["the learned potential PET-MAD, with D3's dispersion, relaxed 32 placings of 2 pairs of endings, and has a work of separation of 4.65 J/m² for this one", "MnIr ends, before relaxing and in one cell of its face, in MnIr, MnIr at 1.9 Å", "YCo₅ ends, before relaxing and in one cell of its face, in Co, Co₂ at 0.7 Å, Co at 1.4 Å, YCo at 2.8 Å", "MnIr's (110) is (100) on the fcc-like axes that are often used for it", "the potential has no spin, and was given V in place of Mn and Ni in place of Co", "in the search, magnetic MnIr kept its bulk's structure throughout", "in the search, magnetic YCo₅ kept its bulk's structure throughout"], "other_endings": ["in the same DFT with YCo₅ ending in YCo, Co at 1.4 Å, Co₂ at 2.1 Å, Co at 2.8 Å, which ranks 0.90 J/m² behind: contact potential −1.47 eV and work of separation 3.65 J/m², with a bare work function of 3.40 eV for YCo₅ and Co–Mn nearest across (its joined cell's furthest atom, of Co, moved 0.42 Å)"], "bonding": "shortest distance across 2.29 Å (Co–Mn, the film's atom first); contacts within 1.17 times their covalent radii and 0.7 Å of both atoms' shortest: Co–Mn 32.4 per nm² at 2.29–2.99 Å, Co–Ir 28.8 per nm² at 2.50–2.84 Å", "magnetism": ["bulk MnIr is antiferromagnetic, with 3.4 µB on Mn, which came lowest from 6 collinear starts in VASP's r²SCAN before it was relaxed, by 252 meV for each magnetic atom; longer and non-collinear orders weren't tried, and the real crystal's may differ", "in our DFT code's spheres, which differ from VASP's, its magnetic atoms nearest the interface have 3.2 to 3.7 µB on Mn, against 3.9 µB on Mn at the bare face; inside the slab they have 3.3 to 3.4 µB on Mn", "MnIr's cells are counted as magnetic ones, and its slab's moments needn't cancel", "bulk YCo₅ is ferromagnetic, with 0.5 µB on Y (opposed) and 1.7 to 1.8 µB on Co and 7.8 µB for each formula unit, which came lowest from 10 collinear starts in VASP's r²SCAN before it was relaxed, by 117 meV for each magnetic atom; longer and non-collinear orders weren't tried, and the real crystal's may differ", "in our DFT code's spheres, which differ from VASP's, its magnetic atoms nearest the interface have 1.7 to 2.0 µB on Co, against 1.9 to 2.1 µB on Co at the bare face; inside the slab they have 1.8 µB on Co", "with spins started as in the bulk, the joined cell has 73.9 µB, and its parts 74.8"], "moments_of_the_structures_atoms_bohr_magnetons": [0.09, -3.86, 3.52, 0.12, 0.01, -3.33, 3.34, -0.05, -0.06, -3.36, 3.15, 0.23, 0.1, -3.86, 3.52, 0.12, 0.02, -3.37, 3.43, -0.02, -0.09, -3.47, 3.72, 0.22, 0.09, -3.86, 3.52, 0.12, 0.01, -3.37, 3.43, -0.05, -0.06, -3.47, 3.72, 0.23, 0.1, -3.86, 3.52, 0.13, 0.0, -3.33, 3.34, -0.09, -0.03, -3.36, 3.15, 0.24, -0.22, 1.91, 1.77, 1.8, 1.82, 1.79, -0.24, 1.85, 1.84, 1.86, 1.86, 1.7, -0.21, 1.85, 1.87, 1.86, 2.03, 1.73, -0.22, 1.91, 1.76, 1.82, 1.8, 1.79, -0.23, 1.85, 1.84, 1.86, 1.86, 1.83, -0.21, 1.9, 1.98, 2.04, 1.87, 1.73, -0.22, 1.91, 1.77, 1.82, 1.82, 1.79, -0.24, 1.83, 1.76, 1.84, 1.84, 1.84, -0.21, 1.85, 1.87, 1.99, 1.99, 1.81], "structure": {"cell_A": [[0.0, 3.858, 0.0], [-14.393, 0.0, 0.0], [0.0, 0.0, 36.0]], "symbols": "Ir Mn Mn Ir Ir Mn Mn Ir Ir Mn Mn Ir Ir Mn Mn Ir Ir Mn Mn Ir Ir Mn Mn Ir Ir Mn Mn Ir Ir Mn Mn Ir Ir Mn Mn Ir Ir Mn Mn Ir Ir Mn Mn Ir Ir Mn Mn Ir Y Co Co Co Co Co Y Co Co Co Co Co Y Co Co Co Co Co Y Co Co Co Co Co Y Co Co Co Co Co Y Co Co Co Co Co Y Co Co Co Co Co Y Co Co Co Co Co Y Co Co Co Co Co", "substrate_atoms": 48, "positions_from_the_learned_potential_A": [[-9.0, 0.0, 6.51], [-10.79, 1.93, 6.51], [-10.79, 0.0, 8.44], [-9.0, 1.93, 8.44], [-9.0, 0.0, 10.37], [-10.79, 1.93, 10.37], [-10.79, 0.0, 12.3], [-9.0, 1.93, 12.3], [-9.0, 0.0, 14.23], [-10.79, 1.93, 14.23], [-10.79, 0.0, 16.16], [-9.0, 1.93, 16.16], [-5.4, 0.0, 6.51], [-7.2, 1.93, 6.51], [-7.2, 0.0, 8.44], [-5.4, 1.93, 8.44], [-5.4, 0.0, 10.37], [-7.2, 1.93, 10.37], [-7.2, 0.0, 12.3], [-5.4, 1.93, 12.3], [-5.4, 0.0, 14.23], [-7.2, 1.93, 14.23], [-7.2, 0.0, 16.16], [-5.4, 1.93, 16.16], [-1.8, 0.0, 6.51], [-3.6, 1.93, 6.51], [-3.6, 0.0, 8.44], [-1.8, 1.93, 8.44], [-1.8, 0.0, 10.37], [-3.6, 1.93, 10.37], [-3.6, 0.0, 12.3], [-1.8, 1.93, 12.3], [-1.8, 0.0, 14.23], [-3.6, 1.93, 14.23], [-3.6, 0.0, 16.16], [-1.8, 1.93, 16.16], [-12.59, 0.0, 6.51], [0.0, 1.93, 6.51], [0.0, 0.0, 8.44], [-12.59, 1.93, 8.44], [-12.59, 0.0, 10.37], [0.0, 1.93, 10.37], [0.0, 0.0, 12.3], [-12.59, 1.93, 12.3], [-12.59, 0.0, 14.23], [0.0, 1.93, 14.23], [0.0, 0.0, 16.16], [-12.59, 1.93, 16.16], [-0.57, 3.48, 29.49], [-2.97, 1.55, 29.49], [-2.97, 3.48, 28.04], [-1.77, 1.55, 27.32], [-13.76, 1.55, 27.32], [-0.57, 3.48, 26.6], [-2.97, 3.48, 25.15], [-0.57, 1.55, 25.15], [-0.57, 3.48, 23.71], [-13.76, 1.55, 22.98], [-1.77, 1.55, 22.98], [-12.56, 3.48, 22.26], [-0.57, 3.48, 20.81], [-2.97, 1.55, 20.81], [-2.97, 3.48, 19.37], [-1.77, 1.55, 18.64], [-13.76, 1.55, 18.64], [-0.57, 3.48, 17.92], [-10.16, 3.48, 29.49], [-12.56, 1.55, 29.49], [-12.56, 3.48, 28.04], [-11.36, 1.55, 27.32], [-8.96, 1.55, 27.32], [-10.16, 3.48, 26.6], [-12.56, 3.48, 25.15], [-10.16, 1.55, 25.15], [-10.16, 3.48, 23.71], [-8.96, 1.55, 22.98], [-11.36, 1.55, 22.98], [-7.76, 3.48, 22.26], [-10.16, 3.48, 20.81], [-12.56, 1.55, 20.81], [-12.56, 3.48, 19.37], [-11.36, 1.55, 18.64], [-8.96, 1.55, 18.64], [-10.16, 3.48, 17.92], [-5.37, 3.48, 29.49], [-7.76, 1.55, 29.49], [-7.76, 3.48, 28.04], [-6.57, 1.55, 27.32], [-4.17, 1.55, 27.32], [-5.37, 3.48, 26.6], [-7.76, 3.48, 25.15], [-5.37, 1.55, 25.15], [-5.37, 3.48, 23.71], [-4.17, 1.55, 22.98], [-6.57, 1.55, 22.98], [-2.97, 3.48, 22.26], [-5.37, 3.48, 20.81], [-7.76, 1.55, 20.81], [-7.76, 3.48, 19.37], [-6.57, 1.55, 18.64], [-4.17, 1.55, 18.64], [-5.37, 3.48, 17.92]], "relaxed_positions_A": [[-9.0, 0.0, 6.51], [-10.79, 1.93, 6.51], [-10.79, 0.0, 8.44], [-9.0, 1.93, 8.44], [-9.0, 0.0, 10.37], [-10.79, 1.93, 10.37], [-10.77, 0.0, 12.27], [-8.97, 1.93, 12.3], [-8.99, 0.0, 14.26], [-10.78, 1.93, 14.16], [-10.92, 0.0, 16.01], [-9.16, 1.93, 16.19], [-5.4, 0.0, 6.51], [-7.2, 1.93, 6.51], [-7.2, 0.0, 8.44], [-5.4, 1.93, 8.44], [-5.4, 0.0, 10.37], [-7.2, 1.93, 10.37], [-7.17, 0.0, 12.34], [-5.4, 1.93, 12.34], [-5.4, 0.0, 14.33], [-7.21, 1.93, 14.31], [-7.31, 0.0, 16.34], [-5.4, 1.93, 16.22], [-1.8, 0.0, 6.51], [-3.6, 1.93, 6.51], [-3.6, 0.0, 8.44], [-1.8, 1.93, 8.44], [-1.8, 0.0, 10.37], [-3.6, 1.93, 10.37], [-3.62, 0.0, 12.34], [-1.83, 1.93, 12.3], [-1.8, 0.0, 14.26], [-3.58, 1.93, 14.31], [-3.48, 0.0, 16.34], [-1.64, 1.93, 16.19], [-12.59, 0.0, 6.51], [0.0, 1.93, 6.51], [0.0, 0.0, 8.44], [-12.59, 1.93, 8.44], [-12.59, 0.0, 10.37], [0.0, 1.93, 10.37], [-0.03, 0.0, 12.27], [-12.59, 1.93, 12.26], [-12.59, 0.0, 14.13], [-0.01, 1.93, 14.16], [0.13, 0.0, 16.01], [-12.59, 1.93, 16.06], [-0.6, 3.87, 29.35], [-3.0, 1.94, 29.35], [-3.0, 3.87, 27.91], [-1.8, 1.94, 27.18], [-13.79, 1.94, 27.18], [-0.6, 3.87, 26.46], [-3.0, 3.87, 25.01], [-0.6, 1.94, 25.01], [-0.6, 3.87, 23.57], [-13.76, 1.94, 22.75], [-1.74, 1.94, 22.86], [-12.59, 3.87, 22.19], [-0.41, 3.87, 20.54], [-2.98, 1.94, 20.75], [-3.15, 3.86, 19.28], [-1.92, 1.93, 18.68], [-13.99, 1.93, 18.13], [-1.11, 3.86, 17.93], [-10.2, 3.87, 29.35], [-12.59, 1.94, 29.35], [-12.59, 3.87, 27.91], [-11.39, 1.94, 27.18], [-9.0, 1.94, 27.18], [-10.2, 3.87, 26.46], [-12.59, 3.87, 25.01], [-10.2, 1.94, 25.01], [-10.2, 3.87, 23.57], [-9.05, 1.94, 22.86], [-11.43, 1.94, 22.75], [-7.9, 3.87, 22.11], [-10.38, 3.87, 20.54], [-12.59, 1.95, 20.3], [-12.6, 3.86, 18.14], [-11.2, 1.93, 18.14], [-8.87, 1.93, 18.68], [-9.69, 3.86, 17.93], [-5.4, 3.87, 29.35], [-7.8, 1.94, 29.35], [-7.8, 3.87, 27.91], [-6.6, 1.94, 27.18], [-4.2, 1.94, 27.18], [-5.4, 3.87, 26.46], [-7.8, 3.87, 25.01], [-5.4, 1.94, 25.01], [-5.4, 3.87, 23.57], [-4.18, 1.94, 22.88], [-6.62, 1.94, 22.88], [-2.9, 3.87, 22.11], [-5.4, 3.86, 20.79], [-7.81, 1.94, 20.75], [-7.64, 3.86, 19.29], [-6.57, 1.94, 18.49], [-4.22, 1.93, 18.49], [-5.4, 3.86, 18.03]], "largest_force_eV_per_A": 0.038}, "run_times": ["structure search with the learned potential PET-MAD and D3 (102 atoms): 118 s on 16 vCPUs (AMD EPYC).", "r²SCAN+rVV10 relaxation of a slab in our DFT code, 8 runs (48 to 102 atoms): 72 to 4,327 s each on 16 vCPUs (AMD EPYC, Intel Xeon).", "r²SCAN+rVV10 single point of a slab in our DFT code, 2 runs (102 atoms): 373 to 670 s each on 60 vCPUs (Intel Xeon).", "r²SCAN+rVV10 single point of a slab in our DFT code, 3 runs (48 to 54 atoms): 16 to 155 s each on 16 vCPUs (AMD EPYC, Intel Xeon)."]}